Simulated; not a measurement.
{"property": "core-level binding energies and their shifts (XPS)", "surface": "Si(100)-(2×1), with one F on each dimer atom", "species": "HNMe2 (dimethylamine), adsorbed whole. Its N is bonded to 1 Si of the surface.", "structure_from": "r²SCAN+rVV10 in our DFT code relaxed it, after a search with a learned potential. It's the lowest structure found in which the adsorbate stays whole, and its reactions, which may lead lower, weren't searched for. In that functional it lies at -0.81 eV from the clean slab and the free adsorbate.", "series": ["Core levels after adsorption of HNMe2 on Si(100), changing how the surface is ended"], "slab": "The slab was cut from the bulk crystal, with 7 atomic layers and an H-capped back. The lowest 2 layers and their H are held. Here its cell has 56 Si, 23 H, 8 F, 2 C and N in all, on 1.18 nm², which makes 0.85 of the added species per nm².", "definition": "A binding energy is the energy that takes one electron out of that atom's core shell, with the other electrons relaxed and the nuclei held, as in the main line of an X-ray photoelectron spectrum (XPS). It counts from the clean face's vacuum level, with the substrate's own lines held where they are on the clean face, as spectra are aligned in practice. A measured spectrum counts from the sample's Fermi level, and so lies several eV lower, so it's the distances between the lines here, the substrate's included, that compare with one. A shift is this line less the other, so that a positive one is a higher binding energy. Its initial-state part is the change in the depth of the shell's Kohn–Sham level without a hole, and its final-state part is the rest, which is negative where the hole is better screened. Satellites, multiplets and vibrations are left out.", "method": "Plane-wave PAW DFT in VASP 6.6.1, in r²SCAN, HSE06 and PBEsol, all on that one structure, with a cutoff of 450 eV, real-space projectors, Gaussian smearing of 0.05 eV, a shifted 2×2 mesh, and the Coulomb kernel cut off across the vacuum. The PAW files are Si_GW, H, F, C and N_GW. Each energy is the difference of two self-consistent total energies, with and without the hole (ΔSCF). The hole is spherical and has no spin, and the rest of the core is frozen. The runs have no spin. The electron leaves the slab. Our own classical correction turns the thin slab, with a hole in every cell, into a thick solid with one hole. It treats the hole as a charge in a layered dielectric (after Komsa and Pasquarello, Phys. Rev. Lett. 110, 095505, 2013), whose permittivity is the slab's own answer to a field in r²SCAN. With a hole the bands' fillings are held, with few or no empty bands, so VASP's warnings of too few bands and of their order are expected. The energy is minimised until a step gains under 3 meV, or for at most 16 steps (twice, if those still gain over 30), in PBEsol from the ground state's orbitals, and then in each other functional from the last one's. That aims at the state which grows out of the ground state, though where the hole pulls an empty level down, electrons can drift into it. HSE06 took one point of that mesh, plus r²SCAN's change from there to the whole mesh. Charges are Bader's, from critic2, and count the hole's own. They're only a rough guide to a shift, since a hole makes its atom's basin swell, and the border between two atoms of one element moves easily. So a species' gain of Bader electrons overstates what the hole draws from the slab, most of all where its atom is bonded to the surface. A bond here is a distance within about 0.4 Å of the sum of two covalent radii.", "scale": "The calculation gives only differences, so each functional is made to match one measured line of each element, which no shift depends on: N 1s at 405.52 eV in NH3 gas (as given by Jana and Herbert, 2023); C 1s at 290.84 eV in CH4 gas (as given by Wang and Chong, 2025); Si 2p3/2 at 107.1 eV in SiH4 gas (our estimate from the 107.3 eV that Ozaki et al., 2016 give for Si 2p, which we take for the doublet's centre).", "known_errors": "Our lab check was on bare and ended faces of Si, Ge, diamond and SiC, small organic molecules on Si and Ge, and bare III–V faces. r²SCAN missed 31 measured shifts between two lines of one element in one sample by 0.12 eV on average, or 25% of their mean size (HSE06 by 0.12 eV and PBEsol by 0.14 eV), and by 0.6 at most, and had the right sign in 24 of the 25 of 0.2 eV or more. It missed 6 distances between lines of unlike elements by 0.17 eV on average, or 0.06% (HSE06 by 0.16 eV and PBEsol by 0.24 eV), and by 0.3 at most. In a change of those from one species or surface to another it missed by 0.23 eV, or 25% of the changes' mean size. That met our own marks. On the molecules by which we chose the PAW files, r²SCAN's shifts differed on average from those of all-electron PySCF, whose whole core relaxes, by 0.04 eV for N (1%; 8 molecules; 0.02 eV in the final-state part alone), 0.05 eV for C (1%; 10 molecules; 0.03 eV in the final-state part alone) and 0.18 eV for Si (7%; 6 molecules; 0.11 eV in the final-state part alone). In tests on a few insulators and semiconductors, a line moved by 0.03 eV on average and 0.16 at most with the holes twice as far apart, at the same coverage (21 holes, in PBEsol); by 0.03 eV on average and 0.10 at most with a thicker slab (9 holes, in PBEsol); by 0.01 eV on average and 0.08 at most with a finer k-mesh (15 holes, in PBEsol); by 0.03 eV on average and 0.13 at most with a cutoff of 600 eV and exact projectors (9 holes, in r²SCAN). No shift of a surface species from a free molecule was checked against measurements, and such a one also has the error of the face's vacuum level. The lines are for this coverage, and include the field of the species in the other cells. In three PBEsol tests outside metals, a quarter of the coverage moved a line by 0.14 to 0.37 eV, or 14 to 27% of the species' change to the vacuum level. A line also depends on its structure: bonds 0.02 Å shorter moved one molecule's Hf 4f by 0.22 eV.", "substrate": {"about": "Its own lines are of a hole on one atom near the clean slab's middle, which is only 6 Å under its outermost atoms, moved by their initial-state shifts to the mean of that element's atoms there.", "binding_energy_eV": {"Si 2p3/2": {"r²SCAN": 105.54, "HSE06": 105.72, "PBEsol": 105.63}}, "standard_deviation_of_those_atoms'_levels_in_r²SCAN_eV": {"Si": 0.11}, "electronic_permittivity_in_the_slab's_middle_in_r²SCAN": 11.7, "change_of_the_vacuum_level_from_the_clean_face's_in_r²SCAN_eV": -0.78}, "lines": [{"line": "N 1s", "atom": "N1", "which_is": "N in HNMe2, bonded to H and 2 C, and to Si of the surface", "atoms_like_it_with_itself": 1, "bond_lengths_ang": {"H": [1.02], "C": [1.49, 1.49], "surface Si": [2.06]}, "height_over_the_clean_face's_outermost_heavy_atom_ang": -0.4, "binding_energy_eV": {"r²SCAN": 406.4, "HSE06": 406.51, "PBEsol": 406.38}, "shifts": [{"from": "free HNMe2's N bonded to H and 2 C", "eV": {"r²SCAN": 1.54, "HSE06": 1.63, "PBEsol": 1.41}, "initial-state_part_in_r²SCAN_eV": 4.05, "final-state_part_in_r²SCAN_eV": -2.51}], "in_r²SCAN": {"bader_charge_without_and_with_the_hole_e": [-1.27, -1.26], "species'_gain_of_bader_electrons_with_the_hole": 0.22, "correction_for_the_hole's_images_already_included_eV": 2.59}}, {"line": "C 1s", "atom": "C2", "which_is": "C in HNMe2, bonded to 3 H and N", "atoms_like_it_with_itself": 2, "bond_lengths_ang": {"H": [1.09, 1.09, 1.09], "N": [1.49]}, "height_over_the_clean_face's_outermost_heavy_atom_ang": 0.4, "binding_energy_eV": {"r²SCAN": 291.81, "HSE06": 291.86, "PBEsol": 291.69}, "shifts": [{"from": "free HNMe2's C bonded to 3 H and N", "eV": {"r²SCAN": 0.4, "HSE06": 0.44, "PBEsol": 0.28}, "initial-state_part_in_r²SCAN_eV": 2.24, "final-state_part_in_r²SCAN_eV": -1.84}], "in_r²SCAN": {"bader_charge_without_and_with_the_hole_e": [0.26, -0.77], "species'_gain_of_bader_electrons_with_the_hole": 0.16, "correction_for_the_hole's_images_already_included_eV": 2.75}}, {"line": "Si 2p3/2", "atom": "Si3", "which_is": "surface Si bonded to F and 3 Si, and to N of the species", "atoms_like_it_with_itself": 1, "bond_lengths_ang": {"F": [1.64], "Si": [2.4, 2.4, 2.51], "species N": [2.06]}, "height_over_the_clean_face's_outermost_heavy_atom_ang": -1.3, "binding_energy_eV": {"r²SCAN": 106.89, "HSE06": 107.09, "PBEsol": 106.84}, "shifts": [{"from": "the substrate's own line", "eV": {"r²SCAN": 1.35, "HSE06": 1.36, "PBEsol": 1.21}, "initial-state_part_in_r²SCAN_eV": 0.97, "final-state_part_in_r²SCAN_eV": 0.38}], "in_r²SCAN": {"bader_charge_without_and_with_the_hole_e": [1.34, 0.2], "correction_for_the_hole's_images_already_included_eV": 2.36}}], "agreement_of_the_functionals": {"shifts_whose_sign_they_agree_on": 3, "shifts_whose_sign_they_disagree_on": 0, "their_mean_span": "0.18 eV, or 16% of the shifts' mean size"}, "clean_face's_top_atoms'_binding_energies_in_r²SCAN_eV": ["Si bonded to F and 3 Si, 1.5 Å deep: 106.64", "Si bonded to 4 Si, 2.7 Å deep: 105.44"], "structure": {"about": "In Å, with z along the outward normal. The atoms with lines are numbered, and the rest of the species and the slab's nearest atoms follow.", "cell_ang": [[10.872, 0.0, 0.0], [0.0, 10.872, 0.0], [0.0, 0.0, 22.0]], "atoms": ["N1 0.00 0.00 0.00", "C2 1.04 0.69 0.80", "Si3 -1.32 1.32 -0.86", "C -0.69 -1.03 0.82", "H -1.35 -1.62 0.18", "H 0.03 -1.69 1.28", "H -1.29 -0.53 1.58", "H 0.47 -0.48 -0.77", "H 1.63 1.34 0.16", "H 1.70 -0.03 1.28", "H 0.55 1.30 1.56", "F -1.64 1.64 0.72", "F 2.10 -2.11 0.39", "Si -2.31 -0.35 -2.26", "Si 0.35 2.31 -2.26", "F -3.81 -1.72 0.39", "F 1.71 3.81 0.39", "Si -3.09 3.09 -1.13", "Si 2.40 -2.40 -1.18", "F 4.60 0.78 0.37", "F -0.78 -4.60 0.37", "Si 1.31 4.14 -1.13", "Si -4.15 -1.31 -1.13", "Si 3.23 -0.52 -2.33", "Si 0.51 -3.23 -2.33", "Si -0.92 -1.79 -3.56", "Si 1.79 0.92 -3.56", "F -3.59 3.59 0.32"]}, "run_times": ["the ground state of a slab in VASP, in PBEsol and then r²SCAN, with its answer to a field (90 atoms): 396 s on 16 vCPUs (AMD EPYC).", "the ground state of a slab in VASP, in PBEsol and then r²SCAN and then HSE06 (90 atoms): 534 s on 16 vCPUs (AMD EPYC).", "a core hole of a slab in VASP, in PBEsol and then r²SCAN, 3 runs (90 atoms): 269 to 359 s each on 16 vCPUs (AMD EPYC).", "a core hole of a slab in VASP, in PBEsol and then r²SCAN and then HSE06, 3 runs (90 atoms): 371 to 468 s each on 16 vCPUs (AMD EPYC)."]}